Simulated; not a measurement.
{"material": "amorphous Hf₄₈Y₂₆Al₂₀Zr₆ oxide", "nominal_atomic_percent": {"Al": 7.22, "Hf": 17.33, "O": 63.9, "Y": 9.39, "Zr": 2.17}, "how_its_cells_were_made": "The learned potential PET-MAD-S 1.6 cooled 6 melts of about 98 atoms (starting temperature 4200 to 4500 K) at 93 to 99 K/ps, with its pressure corrected to DFT's, to 45% of their starting temperature, and then to 300 K in a few ps. VASP, in r²SCAN+rVV10 without spin, then relaxed each glass's atoms and volume at 0 K. Springs kept the hot anions from pairing. So fast a quench leaves more disorder than a real glass has, and the composition may really crystallise or unmix.", "cell": "Number 3 of 6. One cell's values scatter about the glass's.", "atoms_in_the_cell": {"Al": 7, "Hf": 17, "O": 62, "Y": 9, "Zr": 2}, "structure": {"method": "A learned potential's quench, last relaxed in r²SCAN+rVV10 by our DFT code.", "cubic_cell_side_angstrom": 10.615, "positions_angstrom": {"Al": [[3.91, 0.27, 4.56], [1.49, 8.18, 0.68], [8.94, 9.49, 7.27], [5.86, 10.56, 10.34], [9.0, 5.03, 8.17], [6.09, 4.62, 8.05], [0.05, 6.97, 9.47]], "Hf": [[8.42, 3.14, 0.32], [4.66, 3.26, 0.48], [10.56, 0.57, 2.39], [7.92, 1.97, 8.1], [6.71, 5.51, 2.16], [0.78, 2.46, 9.97], [8.63, 3.14, 4.9], [1.63, 8.99, 8.31], [6.92, 10.41, 5.4], [9.21, 8.48, 3.67], [4.78, 9.42, 7.53], [7.22, 7.2, 9.31], [0.54, 3.46, 6.93], [0.16, 5.87, 4.86], [5.92, 8.6, 2.24], [3.6, 1.81, 8.25], [5.33, 3.31, 5.27]], "O": [[5.01, 0.18, 5.94], [3.47, 7.91, 7.62], [0.17, 8.68, 10.03], [9.11, 6.27, 9.5], [7.76, 7.18, 3.08], [0.14, 7.22, 3.18], [3.2, 3.59, 1.82], [1.34, 2.48, 5.31], [9.53, 1.83, 9.38], [1.55, 2.15, 8.06], [4.96, 3.42, 9.07], [8.43, 8.75, 8.74], [9.48, 2.12, 6.6], [5.33, 6.85, 3.24], [6.97, 1.78, 4.58], [9.26, 7.11, 5.33], [2.37, 7.05, 4.65], [0.91, 7.16, 7.96], [6.55, 7.23, 0.7], [1.0, 6.47, 0.26], [9.46, 4.62, 6.38], [9.41, 9.55, 1.93], [4.97, 0.43, 8.86], [7.8, 3.9, 9.05], [5.81, 8.71, 9.13], [4.73, 9.33, 0.74], [10.44, 3.46, 0.78], [8.82, 9.61, 5.49], [5.35, 5.2, 6.44], [9.69, 1.64, 3.97], [5.54, 6.03, 9.06], [7.55, 5.96, 7.57], [10.61, 9.98, 7.49], [3.84, 4.46, 4.48], [1.42, 9.52, 1.83], [2.89, 2.16, 10.23], [1.46, 5.06, 6.23], [7.2, 1.26, 9.87], [2.42, 10.17, 5.1], [6.2, 8.53, 6.16], [0.61, 0.75, 0.36], [4.27, 1.91, 4.0], [9.59, 4.56, 3.85], [1.4, 4.8, 3.32], [2.63, 8.89, 10.06], [8.79, 1.5, 1.47], [10.58, 4.2, 8.74], [5.04, 1.25, 0.93], [4.0, 2.77, 6.63], [6.85, 3.19, 6.81], [2.87, 7.54, 1.74], [7.62, 0.16, 7.3], [2.89, 10.49, 7.71], [0.27, 9.75, 3.99], [1.85, 1.28, 2.74], [4.14, 9.68, 3.25], [6.88, 4.49, 4.14], [7.06, 9.97, 0.93], [6.99, 9.79, 3.51], [8.39, 5.01, 1.19], [4.93, 5.28, 1.07], [6.59, 3.29, 1.41]], "Y": [[3.33, 6.07, 6.32], [10.45, 5.37, 1.8], [3.0, 0.23, 0.99], [0.41, 0.53, 5.63], [7.04, 6.52, 5.42], [9.06, 10.28, 10.46], [4.3, 7.36, 10.34], [6.81, 1.18, 2.31], [3.42, 5.73, 2.73]], "Zr": [[2.43, 3.0, 3.66], [2.12, 8.76, 3.6]]}}, "density": {"method": "The volume that VASP's r²SCAN+rVV10 gave after the learned potential's quench.", "known_error": "It was 4% from the measured density (root mean square) in 45 oxide glasses and dense films.", "g_per_cm3": 7.22}, "thermal_conductivity": {"method": "Calculated by the harmonic theory of Allen and Feldman, in r²SCAN+rVV10 without spin, by our plane-wave PAW DFT code. That relaxed the cell's atoms again at its volume, to 0.003 eV/Å, and found its force constants by perturbation theory, at 500 eV and Γ. They were interpolated to 4×4×4 wavevectors, with the long-ranged forces of the Born charges. A mode's diffusivity sums its couplings to the others by the heat flux, and we gave that sum's delta function a Gaussian's standard deviation of 1.2 meV, which is four spacings of the lower half of the modes. The modes have Bose–Einstein statistics, and the structure is frozen at every temperature. Anharmonicity, the long free paths of sound waves, any electrons' heat and a film's interfaces are left out.", "known_error": "It usually reads low, and it failed its check on films. For about 55 bulk oxide glasses at room temperature, it gave a median 0.8 of the measured value, and 0.65 to 1.1 for eight in ten. About a quarter of those were measured as diffusivities, which we multiplied by our own heat capacities. For 19 oxide and nitride films the median was 0.8 too, but that range was 0.5 to 1.6, and it predicted the changes between one laboratory's films no better than assuming none. In–Zn and In–Ga–Zn oxides read 0.45 to 0.75, and no oxide of Hf or Zr could be checked. Other temperatures are nearly unchecked, and the cold values can be much lower still, as Si₃N₄'s was at 100 K.", "at_300_k_w_per_m_k": 0.916, "along_x_y_and_z_at_300_k_w_per_m_k": [0.914, 0.909, 0.926], "by_temperature_w_per_m_k": {"100 K": 0.425, "150 K": 0.606, "200 K": 0.744, "250 K": 0.844, "300 K": 0.916, "400 K": 1.01, "500 K": 1.06, "600 K": 1.09}}, "dielectric_response": {"method": "Perturbation theory in r²SCAN+rVV10 by our DFT code, on a shifted 2×2×2 mesh, with the ions' part from the harmonic modes at Γ. One soft mode can dominate that part in a cell.", "known_error": "These weren't themselves checked against measurements. In 356 oxide cells both constants were a median 2% above those of a method in VASP, whose static constant erred by about 25% against measured oxides. That one was 1.6 to 1.8 times too high for five of nine films with much La or Zr, and only 0.4 to 0.6 of the four highest measured constants, those of Nb₂O₅, SrTa₂O₆, LaLuO₃ and a bismuth borate.", "electronic_dielectric_constant": 4.07, "static_dielectric_constant": 18.2, "mean_born_charges_e": {"Al": 2.93, "Hf": 4.84, "O": -2.38, "Y": 3.84, "Zr": 4.97}}, "run_times": ["r²SCAN+rVV10 relaxation, perturbation theory with a field and Allen–Feldman sums in our DFT code (97 atoms): 639 s on 16 vCPUs (AMD EPYC)."]}